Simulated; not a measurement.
{"formula": "PbZnO3", "space_group": "R3c", "property": "lattice thermal conductivity", "of": {"temperature_K": 600}, "method": {"name": "the phonons' Boltzmann equation with three-phonon, four-phonon and isotope scattering, and wave-like tunnelling between branches, on forces from r²SCAN", "program": "The DFT code, phono3py 4.13 and FourPhonon 1.3, with our own scripts for the force constants", "known_error": "In our test of r²SCAN near 300 K on 7 crystals with such strongly damped phonons, it was typically a factor of 1.4 from the measured value, and mostly too low."}, "notes": ["The crystal is taken as perfectly ordered, and any mixing of its elements on one kind of site, as in a solid solution, would usually lower the conductivity, and greatly if their masses differ widely.", "The conductivity is a mean over directions, for the perfect lattice as it is at 0 K, whether or not that survives to this temperature.", "The force constants were fitted to the forces in 142 randomly displaced supercells, without the long-range forces of Born charges, for which the crystal's gap in r²SCAN is too narrow.", "The strongest bonds set the cubic forces' share, which says little of a loosely held atom.", "The carriers' medians are weighted by the heat that each mode carries, and that of the free path needn't be the product of the other two. These medians follow whichever modes still carry the heat, so more scattering can raise them.", "Branches are counted from the lowest at each wavevector.", "The phonons' mesh has 1,089 wavevectors, and a listed mode's share of the heat is that of all its equivalent wavevectors together. The modes nearest Γ also stand for the longer waves that the mesh misses, so their shares, and those of the lowest frequencies, depend on the mesh. The four-phonon rates are sampled at random, so the lifetime and share of a mode that is scattered mostly that way can be far off.", "Tunnelling between branches is in the conductivity, and is left out of the shares of the heat and of the medians.", "Wavevectors q are in the reciprocal axes of the conventional cell.", "The vibrations are calculated without spin–orbit coupling, which can shift them with such heavy atoms.", "The remaining notes are on the crystal's structure and ground state.", "The gap of an oxide of Zn, Cd, In or tetravalent Sn in r²SCAN is often half the real one."], "caution": "Some of these results are doubtful; see the notes after them.", "values": {"conductivity_W_per_m_K": 2.7, "conductivity_by_axis_W_per_m_K": {"a": 2.8, "b": 2.8, "c": 2.6}, "isotopically_pure_conductivity_W_per_m_K": 2.7, "conductivity_in_100_nm_grains_W_per_m_K": 2.2, "frequency_below_which_heat_is_carried_in_100_nm_grains_cm-1": {"50%": 60, "90%": 273}, "percent_of_heat_by_the_lowest_three_branches_in_100_nm_grains": 73, "lattice_thermal_diffusivity_mm2_per_s": 0.85, "isochoric_heat_capacity_MJ_per_m3_K": 3.22, "heat_carriers": {"median_free_path_nm": 19, "median_speed_km_per_s": 2.4, "median_lifetime_ps": 7.2, "percent_of_heat_capacity_that_carries_half_the_heat": 0.57}, "frequency_below_which_heat_is_carried_cm-1": {"50%": 48, "90%": 183}, "percent_of_heat_by_frequency_cm-1": {"0 to 50": 52, "50 to 100": 30, "100 to 150": 6, "150 to 200": 2, "200 to 250": 1, "250 to 300": 2, "300 to 350": 2, "over 350": 4}, "percent_of_heat_by_branch": {"1": 20, "2": 32, "3": 28, "4": 2, "5": 2, "6": 4, "7 to 30": 13}, "modes_that_carry_the_most_heat": [{"branch": 3, "at": "q = (1/11, 0, 0)", "equivalent_wavevectors": 6, "frequency_cm-1": 35, "speed_km_per_s": 5.3, "lifetime_ps": 24, "percent_of_heat": 8.9}, {"branch": 2, "at": "q = (1/11, 0, 0)", "equivalent_wavevectors": 6, "frequency_cm-1": 17, "speed_km_per_s": 2.7, "lifetime_ps": 58, "percent_of_heat": 5.6}, {"branch": 2, "at": "q = (1/11, 0, 1/3)", "equivalent_wavevectors": 6, "frequency_cm-1": 25, "speed_km_per_s": 2.5, "lifetime_ps": 40, "percent_of_heat": 3.4}, {"branch": 3, "at": "q = (0, 0, 1/3)", "equivalent_wavevectors": 2, "frequency_cm-1": 34, "speed_km_per_s": 4.4, "lifetime_ps": 26, "percent_of_heat": 3.2}, {"branch": 1, "at": "q = (0, 1/11, 1/3)", "equivalent_wavevectors": 6, "frequency_cm-1": 25, "speed_km_per_s": 2.4, "lifetime_ps": 39, "percent_of_heat": 3.1}, {"branch": 3, "at": "q = (1/11, 0, 1/3)", "equivalent_wavevectors": 6, "frequency_cm-1": 48, "speed_km_per_s": 4.8, "lifetime_ps": 7.4, "percent_of_heat": 2.3}, {"branch": 1, "at": "q = (1/11, 0, 0)", "equivalent_wavevectors": 6, "frequency_cm-1": 16, "speed_km_per_s": 2.4, "lifetime_ps": 29, "percent_of_heat": 2.3}, {"branch": 3, "at": "q = (0, 1/11, 1/3)", "equivalent_wavevectors": 6, "frequency_cm-1": 47, "speed_km_per_s": 4.7, "lifetime_ps": 7.6, "percent_of_heat": 2.3}], "heat_capacity_weighted_anharmonic_linewidth_percent_of_frequency": 6.8, "cubic_forces_at_classical_thermal_displacements_percent_of_harmonic": 25, "four_phonon_percent_of_heat_carrying_phonons_scattering": 17, "tunnelling_percent_of_conductivity": 18}, "structure": {"cell": {"a": 5.429, "c": 14.352}, "sites": [["Pb", "6a", 0, 0, 0], ["Zn", "6a", 0, 0, 0.218], ["O", "18b", 0.042, 0.3595, 0.2749]], "relaxed_in": "r²SCAN", "starting_structure": "a calculated one from the Materials Project"}, "ground_state": {"method": "r²SCAN", "program": "dft", "energy_above_hull_meV_per_atom": 12, "magnetic_order": "none"}, "notes_on_the_results": {"notes": ["The conductivity would be 17% higher without four-phonon scattering, and unchanged in the relaxation-time approximation.", "Our own correction for the longest sound waves, which phono3py's mesh samples poorly, gives 12% of the conductivity.", "The grains' walls are taken to scatter every phonon. The conductivity in grains includes 0.50 W/(m K) of tunnelling, which was calculated again with the walls' scattering added to the modes' widths.", "Tunnelling isn't calculated again for the mean values without four-phonon scattering and with one isotope of each element, but is held at 0.50 W/(m K).", "By the fitted force constants, the lowest optical mode at Γ is 102 cm⁻¹, moving the atoms mostly along c, with 52% of its kinetic energy on Pb and 47% on Zn; and the lowest mode of the waves that double the cell, at q = (0, 1/2, 1), is 66 cm⁻¹, with 67% of its kinetic energy on Pb, 22% on Zn and 10% on O. A mode can be low because its atoms are heavy, so these shares needn't show which atom is held most loosely.", "At 600 K its phonons are strongly damped. Heat then also shifts their frequencies, which is left out, and can change the value by a third or more.", "A separate calculation of its harmonic spectrum, by frozen waves, found no imaginary mode at its own wavevectors."]}, "run_times": {"this_property": ["Drawing of randomly displaced supercells: 2 s on 4 vCPUs (AMD EPYC).", "r²SCAN single point, 146 runs: from 11 s (30 atoms, 50 k-points) to 48 s (50 atoms, 50 k-points) on 16 vCPUs, summing to 47 min.", "phono3py and FourPhonon, phonon Boltzmann transport with three-phonon scattering and randomly sampled four-phonon processes, after a fit of force constants to given forces (10 atoms, 1,089 three-phonon q-points): 6.8 min on 16 vCPUs (AMD EPYC).", "Together these used 14 vCPU-hours."]}}